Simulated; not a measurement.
{"formula": "ScSbS3", "space_group": "P2_1/m", "property": "large polarons", "method": {"name": "r²SCAN+rVV10, by Fröhlich's model and Feynman's solution of it, from the band masses, the Born charges and the vibrations at Γ, with the response to a field in r²SCAN", "program": "dft", "known_error": "In our tests on six simple semiconductors and halides, the electrons' coupling lay within 20% of the value that follows from measurements in five (listed by Devreese, arXiv:cond-mat/0004497) and was half of it in CuCl (whose measured phonon we took from memory), and holes, edges of d or f bands and compounds of Pb, Bi or Po weren't tested."}, "notes": ["Spin–orbit coupling is left out. Where an edge is made of the levels of Sb, other than s levels, it can change that carrier's mass severalfold, and the other values change with the mass.", "Masses are in electron masses, at the polar phonons' energy from each band edge, and α is the Fröhlich coupling. The model leaves out short-range forces, which can trap a carrier whatever its α.", "Here k is in the reciprocal vectors of the cell that is given.", "The remaining notes are on the crystal's structure and ground state.", "Without spin–orbit coupling, a narrow gap in r²SCAN+rVV10 of a compound of Sb, Te, Hg or Tl can be too wide as well as too narrow."], "caution": "Some of these results are doubtful; see the notes after them.", "values": {"electron_frohlich_coupling": 1.18, "electron_polaron_binding_meV": 44, "electron_polaron_mass_m_e": 0.99, "hole_frohlich_coupling": 1.06, "hole_polaron_binding_meV": 39, "hole_polaron_mass_m_e": 0.76, "mean_longitudinal_polar_phonon_meV": 37}, "structure": {"cell": {"a": 6.814, "b": 3.745, "c": 9.112, "beta": 90.61}, "sites": [["Sc", "2e", 0.068, 0.25, 0.1784], ["Sb", "2e", 0.4193, 0.25, 0.8013], ["S", "2e", 0.0942, 0.25, 0.6704], ["S", "2e", 0.4033, 0.25, 0.3361], ["S", "2e", 0.7871, 0.25, 0.9872]], "relaxed_in": "r²SCAN+rVV10", "starting_structure": "a calculated one from the Alexandria database"}, "ground_state": {"method": "r²SCAN+rVV10", "program": "dft", "energy_above_hull_meV_per_atom": 48, "magnetic_order": "none"}, "notes_on_the_results": {"notes": ["ε∞ is 8.15 and ε₀ is 18.5, and 1/ε∞ − 1/ε₀, as a mean over directions, is 0.0651. The longitudinal polar modes that screen most lie between 24 and 44 meV.", "Electrons, at Γ: the conductivity mass is 0.74, and α uses ⟨√m⟩² = 0.91. Summed over the polar modes, α is 1.18, and with a mean phonon of 37 meV the length √(ħ/2mω) is 10.7 Å. The polaron is bound by 44.3 meV, and its mass is 0.99. With the band's anisotropy, the coupling is taken to add to the polaron's mass as α = 1.53 would in a round band. By direction and band, the masses run from about 0.36 to 2.6 or more, so one mass stands for them only roughly.", "Holes, at the zone-boundary point k = (0.5, 0, 0): the conductivity mass is 0.61, and α uses ⟨√m⟩² = 0.68. Summed over the polar modes, α is 1.06, and with a mean phonon of 37 meV the length √(ħ/2mω) is 12.3 Å. The polaron is bound by 39.5 meV, and its mass is 0.76. With the band's anisotropy, the coupling is taken to add to the polaron's mass as α = 1.21 would in a round band. By direction and band, the masses run from about 0.33 to 1.5 or more, so one mass stands for them only roughly.", "With so narrow a calculated gap, ε∞ and a light band's mass can be far off, and the polarons' values with them."]}, "run_times": {"this_property": ["r²SCAN+rVV10 finite-difference Γ-point phonons with their ground state (10 atoms, 108 k-points): 82 s on 16 vCPUs (AMD EPYC).", "r²SCAN DFPT permittivity and Born charges with their ground state (10 atoms, 108 k-points, further k-points of its own for the field's response): 28 s on 16 vCPUs (AMD EPYC).", "r²SCAN+rVV10 single point with band energies, 2 runs (10 atoms, 108 k-points, bands at 105 k-points): 10 to 11 s each on 16 vCPUs (AMD EPYC).", "Together these used 35 vCPU-minutes."]}}